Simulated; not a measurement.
{"formula": "SrClF", "space_group": "P4/nmm", "property": "relaxed structure and ground state", "method": {"name": "rev-vdW-DF2", "program": "VASP 6.6.1", "in_general": "The crystal is relaxed with density functional theory in VASP, a plane-wave PAW code, using rev-vdW-DF2, a nonlocal van der Waals functional, with spin. DFT starts from a learned potential's guess (PET-MAD or PET-OMat) where that lies near the starting structure, and from the starting structure too where the guess goes far. A few collinear magnetic orders are tried wherever a moment survives, and the relaxation keeps the starting symmetry unless such an order lowers it. All this is at 0 K, for perfectly ordered crystals, without zero-point energy, spin–orbit coupling or a Hubbard U. VASP gives the energies, forces and stresses, and our own optimiser moves the atoms and the cell, with the stress corrected for the finite cutoff."}, "structure": {"origin_choice": 2, "cell": {"a": 4.115, "c": 6.968}, "sites": [["Sr", "2c", 0.25, 0.25, 0.2019], ["Cl", "2c", 0.25, 0.25, 0.6436], ["F", "2a", 0.75, 0.25, 0]], "relaxed_in": "rev-vdW-DF2", "starting_structure": "a measured one from the Crystallography Open Database", "before_relaxation": {"space_group": "P4/nmm", "origin_choice": 2, "cell": {"a": 4.126, "c": 6.958}, "sites": [["Sr", "2c", 0.25, 0.25, 0.2015], ["Cl", "2c", 0.25, 0.25, 0.6429], ["F", "2a", 0.75, 0.25, 0]]}}, "values": {"volume_Å3_per_atom": 19.66, "density_g_per_cm3": 4.0, "formation_energy_eV_per_atom": -3.468, "band_gap_eV": 5.84, "least_direct_gap_eV": 5.84, "magnetic_order": "none"}, "measured": ["Measured at an unlisted temperature: a = 4.126 Å and c = 6.958 Å (Sauvage, Acta Crystallographica B, 1974; COD 9013892). The relaxed volume is 0.4% smaller. In the measured cell, the relaxed fractional coordinates put every atom within 0.01 Å of its measured place."], "notes_on_the_results": {"notes": ["Relaxed SrClF: space group P4/nmm, 6 atoms in the primitive cell, 19.66 Å³ per atom, 4.00 g/cm³", "Neighbours: Sr has 4 F at 2.49 Å and 5 Cl (1 at 3.08 and 4 at 3.10 Å). Cl has 5 Sr (1 at 3.08 and 4 at 3.10 Å). F has 4 Sr at 2.49 Å.", "Formation energy: −3.468 eV per atom, from fcc Sr (space group Fm-3m), Cl₂ molecules and F₂ molecules.", "Magnetism: no moments survive from a start with parallel spins.", "Band gap (rev-vdW-DF2): 5.84 eV, direct, at Γ."]}, "run_times": {"this_calculation": ["VASP, rev-vdW-DF2 single point, 2 runs (6 atoms): 30 s (75 k-points, spin-polarised, light settings) and 30 s (150 k-points) on 16 vCPUs.", "The learned potential PET-OMat, finite-difference Hessian to precondition DFT's relaxation (6 atoms): 6 s on 4 vCPUs (AMD EPYC).", "VASP, rev-vdW-DF2 relaxation (6 atoms, 75 k-points, 3 steps): 48 s on 16 vCPUs (AMD EPYC).", "VASP, rev-vdW-DF2 single point with band energies (6 atoms, 72 k-points, bands at 69 k-points): 37 s on 16 vCPUs (AMD EPYC).", "Together these used 39 vCPU-minutes."]}}